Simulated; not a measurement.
{"formula": "CuNb13O33", "space_group": "C2/m", "property": "point defect", "of": {"defect": "Nb vacancy", "site": ["Nb", "4i", 0.1389, 0, 0.9665]}, "method": {"name": "HSE06 supercell at one k-point, with the atoms held where r²SCAN left them after a search in PBEsol, and corrected for its size", "program": "VASP 6.6.1, with our DFT code for the band gap and the permittivities, and pydefect 0.10.1 for the correction"}, "notes": ["VASP then ran HSE06 on six of the defect's structures and on the perfect cell, with the atoms held. Those are the states that were stable in r²SCAN or might become so, and the hybrid hasn't tested any other charge. The valence-band top is the perfect cell's highest level, moved by r²SCAN's step from its k-point to the true top, and the gap of 2.0 eV is HSE06's by our DFT code.", "Each charge's spin was chosen at a k-point that splits degenerate levels, and in PBEsol unless another came close there, so a higher one may be the true one. Only the nearest neighbours are listed, so longer bonds may be left out.", "The remaining notes are on the crystal's structure and ground state.", "r²SCAN binds monovalent Cu in oxides too weakly against divalent Cu and the metal, by about 0.1 eV for each Cu atom in our test against measurement. So it makes Cu₂O unstable against CuO and Cu, though the real one is stable.", "r²SCAN puts Cu's and Ag's filled d levels too high, so such a compound's gap is typically 0.8 to 1.5 eV too narrow, and can close."], "caution": "Some of these results are doubtful; see the notes after them.", "structure": {"cell": {"a": 22.619, "b": 3.811, "c": 15.502, "beta": 91.55}, "sites": [["Cu", "2a", 0, 0, 0], ["Nb", "2c", 0, 0, 0.5], ["Nb", "4i", 0.0694, 0, 0.7285], ["Nb", "4i", 0.088, 0, 0.1805], ["Nb", "4i", 0.1389, 0, 0.9665], ["Nb", "4i", 0.156, 0, 0.4082], ["Nb", "4i", 0.2242, 0, 0.6384], ["Nb", "4i", 0.2927, 0, 0.8726], ["O", "2d", 0, 0.5, 0.5], ["O", "4i", 0.0125, 0, 0.2116], ["O", "4i", 0.0345, 0, 0.6198], ["O", "4i", 0.0731, 0, 0.0486], ["O", "4i", 0.0825, 0, 0.4531], ["O", "4i", 0.102, 0, 0.8649], ["O", "4i", 0.129, 0, 0.2896], ["O", "4i", 0.1526, 0, 0.6931], ["O", "4i", 0.1821, 0, 0.113], ["O", "4i", 0.1959, 0, 0.5267], ["O", "4i", 0.2235, 0, 0.9307], ["O", "4i", 0.2512, 0, 0.3624], ["O", "4i", 0.2664, 0, 0.7637], ["O", "4i", 0.3201, 0, 0.5989], ["O", "4i", 0.3456, 0, 0.0028], ["O", "4i", 0.3884, 0, 0.8336], ["O", "4i", 0.4294, 0, 0.2536]], "relaxed_in": "r²SCAN", "starting_structure": "a measured one from the Crystallography Open Database"}, "values": {"host_band_gap_eV": 1.97, "stable_charges": null, "transition_levels": [{"charges": "0/-1", "above_valence_band_eV": null, "below_conduction_band_eV": null}, {"charges": "-1/-4", "above_valence_band_eV": null, "below_conduction_band_eV": null}, {"charges": "-4/-5", "above_valence_band_eV": 1.61, "below_conduction_band_eV": 0.36}]}, "ground_state": {"method": "r²SCAN", "program": "our DFT code", "energy_above_hull_meV_per_atom": 3, "magnetic_order": "none"}, "notes_on_the_results": {"notes": ["By its imaginary polar vibration the perfect crystal would distort at 0 K, and these numbers are for the undistorted form.", "Charges from +1 to −5 were calculated, in a supercell of 141 atoms whose images lie 11.4 Å apart. There, at one mean-value k-point, away from Γ, VASP relaxed 48 defect structures with PBEsol, and then, with r²SCAN, the best at each charge that the defect held. A relaxation stops, often at its first step in the second functional, once it is predicted to gain under 4 meV more in the first or 8 meV in the second, and that gain is counted. One that runs out of steps may have up to 50 meV left. The size correction (after Kumagai and Oba) uses a static permittivity taken as 42 to over 200 by axis. In our DFT code's perturbation theory with r²SCAN a polar vibration is imaginary, at 131i cm⁻¹, so the crystal has no static permittivity of its own, and that vibration is taken as real and very soft. Of three sites it is on the one that is lowest at a charge of −5, by 0.09 and 4.80 eV in PBEsol. Its other charges were started only there, and on another site its levels may differ. Of the seven sites that Nb has, only three were calculated.", "The study in r²SCAN has these doubts. The closed shell at a charge of −3 came out unstable beside a stable open one, from whose structure it wasn't started. So a lower form or spin of it may have been missed, and its energy and levels aren't settled. That charge may be the lowest in mid-gap, so the energy there isn't settled. With the Fermi level at the valence-band top, Cu on Nb's site and a distant vacancy of Cu together cost 1.3 eV less, so there this vacancy may turn into such a pair. A charge of −2 may be stable too, since there is only a bound on its energy. The hybrid ran only on its structures, so a level beside a charge of −3 isn't settled here either.", "As the Fermi level rises through the gap, the defect's charge seems to go from 0 to −1, then −4, then −5. (0/−1) isn't settled, and came out 0.02 eV above the valence-band top and 1.95 eV below the conduction-band bottom. (−1/−4) isn't settled: at a charge of −2, a further hole may well be held like the one before it, but this method can't show by how much. The charge of −1 may not be stable at all, since the state at a charge of −3 may lie lower. (−4/−5) lies 1.61 eV above the valence-band top and 0.36 eV below the conduction-band bottom. No positive state was found to be stable in the gap.", "Counting from the valence-band top, the study from r²SCAN's energies, in the same gap, has (0/−1) at 0.08 eV; (−1/−4) unsettled at 0.28 eV; (−4/−5) at 1.36 eV. Not all of that study's levels are settled.", "At a charge of −5, its 5 nearest O (at first 1.76 to 2.01 Å away) move by up to 0.8 Å outwards and 0.1 Å inwards. At a charge of −4, with one unpaired electron and 72% of the atoms' spin on one Cu, one Cu atom nearby moves 1.1 Å, and then has 4 O at 1.88 to 2.04 Å. At a charge of −1, with two unpaired electrons and 93% of the atoms' spin on two O and one Cu, one O atom nearby moves 1.8 Å, into the empty site, and then has 1 O at 1.27 Å. At a charge of 0, with one unpaired electron and 83% of the atoms' spin on one Cu and two O, one O atom nearby moves 1.9 Å, into the empty site, and then has 2 O at 1.38 to 1.41 Å.", "At a charge of −5, HSE06 leaves a force of 1.8 eV/Å, net of any in the perfect cell, on an atom, so that state might gain up to some tenths of an eV by relaxing.", "At a charge of +1 and −3 at least one starting structure didn't settle, or rearranged the whole cell, and is left out. At a charge of −3 or above, the vacancy's holes can bond the anions around it in many ways. So further starting structures brought those anions together, or moved one towards the empty site. The most promising new structures, if any, were also relaxed in r²SCAN, and count where it finds them clearly lower. A still lower one isn't ruled out. At a charge of −5 the correction for the cell's size is 0.4 eV. It takes the charge as a point, and hasn't been tested here at so high a charge, so what rests on that state is less sure than usual.", "These further numbers aren't settled. By HSE06's own states, at 0, −1, −2, −3, −4 and −5, (−3/−4) lies 0.54 eV inside the valence band, (−1/−4) lies 0.18 eV above the valence-band top and the metastable (−2/−3) lies 0.23 eV above the valence-band top."], "on_the_method": {"known_error": "This sort of defect wasn't checked systematically, but donors' levels deeper than 0.1 eV were 0.3 eV from measured ones on average, and anion vacancies' 0.5 eV."}}, "run_times": {"this_property": ["Our DFT code, r²SCAN single point (47 atoms, 20 k-points): 11 s on 16 vCPUs (AMD EPYC).", "Our DFT code, HSE06 single point with band energies (47 atoms, 20 k-points, bands at 3 k-points): 8.5 min on 32 vCPUs (Intel Xeon).", "Our DFT code, r²SCAN single point with band energies (47 atoms, 40 k-points, bands at 4 k-points): 11 s on 16 vCPUs (AMD EPYC).", "Our DFT code, r²SCAN DFPT Γ-point phonons, permittivity and Born charges with their ground state (47 atoms, 40 k-points, further k-points of its own for the field's response): 9.4 min on 16 vCPUs (AMD EPYC).", "pydefect, finite-size charge corrections, 57 runs: 2 to 6 s each on 4 vCPUs, summing to 3.3 min.", "Its runs, timed or not, include those on the perfect crystal, and the semilocal search for the defect's structures."]}}